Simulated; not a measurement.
{"material": "Cu(111) on MoSi₂(110) (molybdenum disilicide structure)", "family": "metal films on silicides and a germanide", "design": {"metal": "Cu(111)", "substrate": "MoSi2(110)"}, "interface": "Cu(111) on MoSi₂(110) (molybdenum disilicide structure)", "metal_structure": "fcc", "model": "A clean film on a clean face, at 0 K. It is strained to a common cell with at least six of its atoms to a layer, and never to a smaller one or a multiple of that, even where the two lattices match, so it usually meets the face at many different sites. The work of adhesion is the work to part them, or twice the metal's surface energy if that is less. The contact angle follows from it by the Young–Dupré equation.", "method": "r²SCAN+rVV10 with PAW at 450 eV, in the DFT code. The learned potential PET-MAD searched for the face's reconstruction and the film's placing, and DFT relaxed the lowest that it found, with the ceramic's lower half held and the film's outer layers rigid. There is no dipole correction. Each material's crystal and surface energy, and an insulator's band edges, were calculated once beforehand, and aren't among this design's timed runs.", "check_against_measurements": {"summary": "No measurement of wetting was found for these crystals, so the values are unchecked. On insulating oxides and halides, the same method's changes were 0.73 J/m² off, against 0.84 for predicting none.", "properties": {}}, "work_of_adhesion_J_per_m2": 3.23, "work_to_part_J_per_m2": 3.23, "work_to_part_before_sides_relax_J_per_m2": 3.44, "work_to_part_by_PET_MAD_J_per_m2": 2.85, "given_back_as_sides_relax_J_per_m2": {"film": 0.14, "ceramic": 0.07}, "contact_angle_degrees": 42, "metal_surface_energy_J_per_m2": 1.85, "ceramic_surface_energy_mean_of_both_faces_J_per_m2": 2.56, "first_layer_above_highest_ceramic_atom_angstrom": 2.06, "first_layer_to_nearest_ceramic_atom": {"Cu–Mo": {"least_angstrom": 2.47, "mean_angstrom": 2.82, "film_atoms": 13, "film_atoms_near_the_least": 7, "near_means_within_angstrom": 0.35}, "Cu–Si": {"least_angstrom": 2.32, "mean_angstrom": 2.53, "film_atoms": 13, "film_atoms_near_the_least": 12, "near_means_within_angstrom": 0.35}}, "in_the_top_angstrom_of_a_cell_of_the_bare_face": "2 Si and 1 Mo", "area_angstrom2": 70.6, "film_principal_strains": [-0.0041, -0.0065], "angle_as_laid_between_film_shortest_in_plane_bond_and_face_shortest_repeat_degrees": 13.9, "k_mesh": [3, 3, 1], "crystals": ["MoSi₂ is indexed in I4/mmm, with a = 3.197 Å, c = 7.811 Å, as DFT relaxed it. It started from the Crystallography Open Database's entry 1010282, which PET-MAD relaxed first."], "structure_relaxed_by_PET_MAD": {"cell_angstrom": [[9.025, 0.0, 0.0], [4.496, 7.826, 0.0], [0.0, 0.0, 26.199]], "elements": ["Mo", "Mo", "Mo", "Mo", "Si", "Si", "Si", "Si", "Si", "Si", "Si", "Si", "Mo", "Mo", "Mo", "Mo", "Si", "Si", "Si", "Si", "Si", "Si", "Si", "Si", "Mo", "Mo", "Mo", "Mo", "Si", "Si", "Si", "Si", "Si", "Si", "Si", "Si", "Mo", "Mo", "Mo", "Mo", "Si", "Si", "Si", "Si", "Si", "Si", "Si", "Si", "Cu", "Cu", "Cu", "Cu", "Cu", "Cu", "Cu", "Cu", "Cu", "Cu", "Cu", "Cu", "Cu", "Cu", "Cu", "Cu", "Cu", "Cu", "Cu", "Cu", "Cu", "Cu", "Cu", "Cu", "Cu", "Cu", "Cu", "Cu", "Cu", "Cu", "Cu", "Cu", "Cu", "Cu", "Cu", "Cu", "Cu", "Cu", "Cu", "Cu", "Cu", "Cu", "Cu", "Cu", "Cu", "Cu", "Cu", "Cu", "Cu", "Cu", "Cu", "Cu"], "positions_angstrom": [[3.382, 1.956, 5.577], [5.63, 5.869, 5.577], [7.895, 1.956, 5.577], [10.143, 5.869, 5.577], [5.65, 3.269, 5.5], [7.898, 7.182, 5.5], [10.162, 3.269, 5.5], [12.411, 7.182, 5.5], [1.112, 0.644, 5.5], [3.36, 4.557, 5.5], [5.624, 0.644, 5.5], [7.873, 4.557, 5.5], [0.0, 0.0, 7.746], [2.248, 3.913, 7.746], [4.513, 0.0, 7.746], [6.761, 3.913, 7.746], [2.266, 1.312, 7.746], [4.515, 5.224, 7.746], [6.779, 1.312, 7.746], [9.027, 5.224, 7.746], [4.494, 2.601, 7.746], [6.742, 6.514, 7.746], [9.007, 2.601, 7.746], [11.255, 6.514, 7.746], [3.379, 1.956, 10.013], [5.63, 5.872, 10.006], [7.891, 1.951, 10.01], [10.142, 5.868, 10.014], [5.645, 3.264, 10.015], [7.901, 7.185, 9.994], [10.157, 3.27, 9.999], [12.414, 7.182, 10.014], [1.109, 0.644, 10.014], [3.364, 4.556, 9.999], [5.622, 0.641, 9.998], [7.882, 4.562, 10.018], [4.496, 7.819, 12.252], [2.25, 3.912, 12.189], [9.007, 7.826, 12.199], [6.764, 3.912, 12.204], [2.233, 1.357, 12.232], [4.558, 5.171, 12.221], [6.725, 1.281, 12.212], [9.033, 5.228, 12.387], [4.496, 2.604, 12.378], [6.801, 6.541, 12.201], [8.971, 2.648, 12.232], [11.29, 6.462, 12.235], [15.173, 5.97, 14.388], [17.719, 6.601, 14.537], [11.105, 7.394, 14.39], [18.418, 9.098, 14.514], [13.559, 7.858, 14.754], [11.928, 9.738, 14.365], [14.569, 3.638, 14.546], [16.012, 8.318, 14.407], [14.372, 10.193, 14.4], [8.03, 4.245, 14.546], [16.703, 10.84, 14.519], [10.399, 4.863, 14.519], [12.733, 5.517, 14.385], [15.65, 4.643, 16.569], [9.048, 5.244, 16.601], [11.471, 5.88, 16.547], [9.726, 7.654, 16.557], [13.899, 6.402, 16.605], [12.121, 8.282, 16.6], [19.458, 10.065, 16.563], [16.306, 7.036, 16.552], [14.638, 8.88, 16.61], [12.88, 10.644, 16.551], [17.024, 9.456, 16.569], [10.788, 3.45, 16.556], [13.203, 4.049, 16.567], [6.968, 3.248, 18.643], [9.396, 3.85, 18.643], [11.825, 4.452, 18.643], [10.086, 6.258, 18.643], [14.254, 5.054, 18.643], [12.514, 6.86, 18.643], [10.775, 8.666, 18.643], [16.682, 5.656, 18.643], [14.943, 7.462, 18.643], [13.203, 9.268, 18.643], [17.371, 8.064, 18.643], [15.632, 9.87, 18.643], [18.06, 10.472, 18.643], [15.293, 6.057, 20.699], [17.721, 6.659, 20.699], [11.125, 7.261, 20.699], [18.411, 9.067, 20.699], [13.553, 7.863, 20.699], [11.814, 9.669, 20.699], [14.604, 3.65, 20.699], [15.982, 8.465, 20.699], [14.243, 10.271, 20.699], [8.007, 4.252, 20.699], [16.671, 10.873, 20.699], [10.436, 4.854, 20.699], [12.864, 5.456, 20.699]]}, "structure_relaxed_by_DFT": {"cell_angstrom": [[9.025, 0.0, 0.0], [4.496, 7.826, 0.0], [0.0, 0.0, 26.199]], "elements": ["Mo", "Mo", "Mo", "Mo", "Si", "Si", "Si", "Si", "Si", "Si", "Si", "Si", "Mo", "Mo", "Mo", "Mo", "Si", "Si", "Si", "Si", "Si", "Si", "Si", "Si", "Mo", "Mo", "Mo", "Mo", "Si", "Si", "Si", "Si", "Si", "Si", "Si", "Si", "Mo", "Mo", "Mo", "Mo", "Si", "Si", "Si", "Si", "Si", "Si", "Si", "Si", "Cu", "Cu", "Cu", "Cu", "Cu", "Cu", "Cu", "Cu", "Cu", "Cu", "Cu", "Cu", "Cu", "Cu", "Cu", "Cu", "Cu", "Cu", "Cu", "Cu", "Cu", "Cu", "Cu", "Cu", "Cu", "Cu", "Cu", "Cu", "Cu", "Cu", "Cu", "Cu", "Cu", "Cu", "Cu", "Cu", "Cu", "Cu", "Cu", "Cu", "Cu", "Cu", "Cu", "Cu", "Cu", "Cu", "Cu", "Cu", "Cu", "Cu", "Cu", "Cu"], "positions_angstrom": [[3.382, 1.956, 5.577], [5.63, 5.869, 5.577], [7.895, 1.956, 5.577], [10.143, 5.869, 5.577], [5.65, 3.269, 5.5], [7.898, 7.182, 5.5], [10.162, 3.269, 5.5], [12.411, 7.182, 5.5], [1.112, 0.644, 5.5], [3.36, 4.557, 5.5], [5.624, 0.644, 5.5], [7.873, 4.557, 5.5], [0.0, 0.0, 7.746], [2.248, 3.913, 7.746], [4.513, 0.0, 7.746], [6.761, 3.913, 7.746], [2.266, 1.312, 7.746], [4.515, 5.224, 7.746], [6.779, 1.312, 7.746], [9.027, 5.224, 7.746], [4.494, 2.601, 7.746], [6.742, 6.514, 7.746], [9.007, 2.601, 7.746], [11.255, 6.514, 7.746], [3.38, 1.954, 9.993], [5.63, 5.876, 9.99], [7.893, 1.951, 9.993], [10.143, 5.874, 9.996], [5.64, 3.26, 10.02], [7.896, 7.183, 9.997], [10.15, 3.272, 10.005], [12.409, 7.178, 10.032], [1.111, 0.648, 10.029], [3.372, 4.554, 10.003], [5.628, 0.644, 10.001], [7.884, 4.568, 10.021], [4.498, 7.823, 12.279], [2.25, 3.914, 12.179], [9.009, 7.83, 12.188], [6.764, 3.916, 12.19], [2.239, 1.377, 12.234], [4.57, 5.173, 12.23], [6.719, 1.288, 12.228], [9.021, 5.226, 12.402], [4.504, 2.61, 12.388], [6.806, 6.542, 12.216], [8.956, 2.653, 12.241], [11.278, 6.448, 12.25], [15.161, 5.967, 14.374], [17.718, 6.607, 14.511], [11.102, 7.411, 14.366], [18.416, 9.1, 14.493], [13.552, 7.858, 14.749], [11.931, 9.744, 14.354], [14.552, 3.653, 14.516], [16.001, 8.306, 14.366], [14.369, 10.182, 14.38], [8.028, 4.243, 14.525], [16.681, 10.828, 14.488], [10.405, 4.874, 14.488], [12.724, 5.533, 14.365], [15.645, 4.639, 16.538], [9.044, 5.246, 16.573], [11.463, 5.888, 16.523], [9.72, 7.66, 16.526], [13.896, 6.398, 16.585], [12.115, 8.287, 16.578], [19.457, 10.07, 16.526], [16.301, 7.03, 16.519], [14.64, 8.882, 16.583], [12.885, 10.647, 16.531], [17.019, 9.454, 16.539], [10.786, 3.454, 16.518], [13.196, 4.05, 16.53], [6.966, 3.244, 18.609], [9.395, 3.846, 18.609], [11.824, 4.448, 18.609], [10.084, 6.254, 18.609], [14.252, 5.05, 18.609], [12.513, 6.856, 18.609], [10.773, 8.661, 18.609], [16.681, 5.652, 18.609], [14.941, 7.457, 18.609], [13.202, 9.263, 18.609], [17.37, 8.059, 18.609], [15.63, 9.865, 18.609], [18.059, 10.467, 18.609], [15.291, 6.053, 20.665], [17.72, 6.655, 20.665], [11.123, 7.257, 20.665], [18.409, 9.063, 20.665], [13.552, 7.859, 20.665], [11.813, 9.665, 20.665], [14.602, 3.645, 20.665], [15.981, 8.461, 20.665], [14.241, 10.267, 20.665], [8.006, 4.247, 20.665], [16.67, 10.869, 20.665], [10.434, 4.849, 20.665], [12.863, 5.451, 20.665]]}, "run_times": ["search of a film's placings with PET-MAD (100 atoms): 75 s on 16 vCPUs (AMD EPYC).", "r²SCAN+rVV10 relaxation of a slab, 5 runs (48 to 100 atoms): 32 to 255 s each on 16 vCPUs (AMD EPYC, Intel Xeon)."]}